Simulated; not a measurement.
{"formula": "C6H2N2S2", "space_group": "P-1", "property": "refractive index and optical absorption", "method": {"name": "r²SCAN+rVV10 by independent particles, moved to HSE06's gap, without excitons, local fields, phonons or spin–orbit coupling", "program": "dft", "known_error": "In our tests on three crystals of molecules or rare-gas atoms the refractive index was 6 to 9% too high, partly because their relaxed cells are denser than the measured ones."}, "notes": ["Local fields, which are strong in a molecule or a molecular ion, would lower the index most along its bonds, and can halve the birefringence.", "The onsets rest on HSE06's gap, which is too narrow in such crystals, and leave out excitons, which lower a real edge and so take back much of that error, or reverse it. In our two tests, that gap lay 0.3 and 0.4 eV above the measured edge of absorption.", "Coordinates of k are in the reciprocal axes of the conventional cell.", "The remaining notes are on the crystal's structure and ground state.", "In a crystal of molecules, the gap in r²SCAN+rVV10 was typically 35 to 45% narrower than by G₀W₀ in our tests."], "structure": {"cell": {"a": 5.559, "b": 8.027, "c": 8.646, "alpha": 109.85, "beta": 104.28, "gamma": 107.03}, "sites": [["C", "2i", -0.0036, -0.0039, 0.2516], ["C", "2i", 0.0441, 0.2619, 0.1686], ["C", "2i", 0.1593, 0.1722, 0.2608], ["C", "2i", 0.1816, 0.3115, 0.7082], ["C", "2i", 0.4033, 0.3065, 0.8085], ["C", "2i", 0.441, 0.2622, 0.3621], ["H", "2i", 0.1761, 0.4211, 0.663], ["H", "2i", 0.3877, 0.5893, 0.1406], ["N", "2i", 0.0549, 0.6697, 0.9129], ["N", "2i", 0.3267, 0.6664, 0.5525], ["S", "2i", 0.1277, 0.8748, 0.3535], ["S", "2i", 0.3503, 0.114, 0.8625]], "relaxed_in": "r²SCAN+rVV10", "starting_structure": "a measured one from the Crystallography Open Database"}, "values": {"refractive_index_at_long_wavelengths": 2.01, "electronic_permittivity": 4.05, "refractive_index_at_589_nm": 2.14, "refractive_index_at_589_nm_by_polarisation": {"at 40° from c": 1.59, "at 42° from a": 2.26, "at 38° from b": 2.48}, "birefringence_at_long_wavelengths": 0.656, "birefringence_at_589_nm": 0.886, "abbe_number": 7.8, "onset_of_direct_absorption_at_1_per_μm_eV": 3.01, "onset_above_band_gap_eV": 0.11, "onset_of_direct_absorption_at_10_per_μm_eV": 3.19, "direct_absorption_at_589_nm_per_μm": 0, "efficiency_of_an_ideal_solar_cell_0.5_μm_thick_by_direct_absorption_percent": 4.3}, "ground_state": {"method": "r²SCAN+rVV10", "program": "dft", "energy_above_hull_meV_per_atom": 402, "magnetic_order": "none"}, "notes_on_the_results": {"notes": ["Every transition is moved up by 0.65 eV, which makes the least direct gap 2.96 eV, as in HSE06. The band gap in HSE06 is 2.90 eV, and without phonons nothing is absorbed between the two.", "The transition across r²SCAN+rVV10's least direct gap, at the zone-boundary point k = (0.5, −0.5, 0), is forbidden or nearly so: its Kane energy 2|p|²/m is under 0.01 eV. The first transition at that point whose mean Kane energy is 1 eV or more lies 0.30 eV higher.", "Some polarisation reaches 1 per μm at 2.98 eV, and at 3.26 eV all of them do, a spread of 0.27 eV. The first polarisation lies at 45° from b and the last at 42° from c, 82° apart.", "Up to 10 eV, the mean ε₂, smoothed by 0.1 eV, has peaks of 7.3 at 3.5 eV, 0.94 at 4.6 eV, 3.6 at 6.2 eV and 4.0 at 8.2 eV.", "Sunlight (AM1.5G) offers 2.4 mA/cm² above the band gap of 2.90 eV, of which a film 500 nm thick on a mirror, with no reflection at its front, absorbs 1.8 by direct transitions. With only the radiative loss of a perfect absorber with that gap, a film's efficiency would be 4.3%.", "The remaining notes are on the crystal's structure and ground state.", "Its volume ends 6% smaller than in the measured structure from which it began. The calculation leaves out thermal and zero-point expansion."]}, "run_times": {"this_property": ["HSE06 single point with band energies (24 atoms, 36 k-points, bands at 7 k-points): 15 s on 16 vCPUs (AMD EPYC).", "r²SCAN+rVV10 single point with independent-particle optics (24 atoms, 60 k-points, 118 bands, k·p interpolation between the k-points): 20 s on 16 vCPUs (AMD EPYC).", "r²SCAN+rVV10 single point with independent-particle optics (24 atoms, 60 k-points, 1 k-point for the optics, 34 empty bands): 13 s on 16 vCPUs (AMD EPYC).", "Together these used 13 vCPU-minutes."]}}